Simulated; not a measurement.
{"formula": "CrSe3", "space_group": "P2_1/m", "property": "magnetic ordering temperature, exchange couplings and magnons", "method": {"name": "r²SCAN+rVV10 fit to collinear orders' energies, with a classical Monte Carlo", "program": "The DFT code and UppASD 6.0.2", "known_error": "On insulators in our tests, it came within a quarter of the measured ordering temperature for 8 of 17, and was mostly too high."}, "notes": ["These values belong to the calculated collinear order, which may well not be the real one, and another order would have others.", "The couplings are from the energies of collinear orders, with the relaxed crystal held. 22 runs were made, in cells of up to 32 atoms. The k-meshes have 75 to 210 points.", "The model leaves out anisotropy, which can hold a collinear order against a small gain.", "The Curie–Weiss temperature is much rougher than an ordering temperature, and can have the wrong sign where couplings compete.", "A coupling's neighbours are the number of such pairs that an atom of its first site has, on average.", "With the same couplings, quantum spins S would have mean-field and Curie–Weiss temperatures (S + 1)/S times as large as these classical ones.", "For Cr, Mn, Fe and Ni, r²SCAN's couplings are about 1.2 to 2.2 times too strong (judging by Alaei et al., arXiv:2504.15764). Classical spins order too low, which partly hides that in the temperature.", "The remaining notes are on the crystal's structure and ground state.", "r²SCAN+rVV10 can choose the wrong magnetic order, or give one to a crystal that really has none."], "caution": "Some of these results are doubtful; see the notes after them.", "structure": {"cell": {"a": 6.919, "b": 3.477, "c": 7.61, "beta": 96.18}, "sites": [["Cr", "2e", 0.2029, 0.25, 0.1419], ["Se", "2e", 0.5377, 0.25, 0.7392], ["Se", "2e", 0.8369, 0.25, 0.0944], ["Se", "2e", 0.8294, 0.25, 0.6175]], "relaxed_in": "r²SCAN+rVV10", "starting_structure": "a calculated one from the Open Quantum Materials Database"}, "values": {"neel_temperature_K": null, "mean_field_temperature_K": null, "curie_weiss_temperature_K": 229, "model_keeps_the_order": false, "magnon_bandwidth_meV": null, "mean_spins_with_what_they_induce_μB": {"Cr": 2.0}, "chief_couplings": [{"pair": "Cr–Cr", "distance_Å": 3.48, "neighbours": 2, "J_meV": 14.2}, {"pair": "Cr–Cr", "distance_Å": 3.78, "neighbours": 2, "J_meV": 22.3}, {"pair": "Cr–Cr", "distance_Å": 5.15, "neighbours": 2, "J_meV": 3.8}, {"pair": "Cr–Cr", "distance_Å": 6.2, "neighbours": 2, "J_meV": 3.0}, {"pair": "Cr–Cr", "distance_Å": 6.95, "neighbours": 2, "J_meV": -11.7}, {"pair": "Cr–Cr", "distance_Å": 7.12, "neighbours": 2, "J_meV": -2.0}]}, "ground_state": {"method": "r²SCAN+rVV10", "program": "dft", "energy_above_hull_meV_per_atom": 106, "magnetic_order": "antiferromagnetic", "kind_of_order_is_decided_in_this_method": false}, "notes_on_the_results": {"notes": ["They are fitted to E = −Σ J e·e over pairs of unit vectors, so a positive J favours parallel spins. There are 9 couplings, out to 7.1 Å, which take in those of longer bonds. Of the couplings, 3 are too small to tell from none, and taken as none. The fit misses the energies by 0.45 meV per spin, where those energies span 56 meV per spin. In this method it is a metal, whose couplings can reach much further than these cells show, so the fit is rougher than an insulator's.", "All of one atom's couplings add up to: Cr +59.2 meV.", "Cooled in UppASD, the model ends in a spiral or canted state, 6.0 meV per spin below this order. That gain is 16.9% of the cooled state's energy. In that state the Cr–Cr pairs at 3.48 Å that are parallel in this order have a mean cosine of +0.50, and the Cr–Cr pairs at 6.95 Å that are parallel in this order have a mean cosine of −0.50.", "In a classical Monte Carlo (UppASD) the cooled state orders at 81 K, against 275 K in mean field. Since that state isn't the collinear order that was calculated, neither of its temperatures is given as a value. In one direction its order has next to no stiffness, since its layers or chains are hardly coupled or since couplings cancel, and a lone layer or chain of such spins never quite orders. So the Monte Carlo's figure is only an estimate: the temperature at which the order spreads across the finite sample that was simulated, or across one of its layers. Whether and where the real crystal orders would depend on its anisotropy and on quantum fluctuations, which are left out.", "The remaining notes are on the crystal's structure and ground state.", "The crystal's relaxation moved far from the starting structure.", "Another structure of this formula, one built by analogy with a form of CrTe₃, in space group P2_1/c, lies 102 meV per atom below the crystal.", "The magnetic order is undecided, since the lowest states are too close to rank with confidence.", "Calculated moments can open a gap as narrow as this crystal's in one that is really a metal, as r²SCAN's do in TaSe₂, though a real gap may also be wider."]}, "run_times": {"this_property": ["r²SCAN+rVV10 single point, 22 runs (spin-polarised): from 12 s (16 atoms, 108 k-points) to 1.8 min (32 atoms, 75 k-points) on 16 vCPUs, summing to 14 min.", "UppASD, classical Heisenberg Monte Carlo temperature scan with the model's ground state (4 spins and 24 couplings per cell, supercells of some thousands of spins): 28 s on 16 vCPUs (AMD EPYC).", "Together these used 3.7 vCPU-hours."]}}